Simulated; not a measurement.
{"formula": "Ti3Bi", "space_group": "Cmcm", "property": "a calculation that gave no result", "of": {"calculation": "magnetocrystalline anisotropy", "settings": {"functional": "r2SCAN", "self-consistent": false}}, "method": {"name": "magnetocrystalline anisotropy, for the crystal as relaxed in r²SCAN", "program": "dft"}, "notes": ["The remaining notes are on the crystal's structure and ground state.", "r²SCAN can give a metal moments that are too large, or that the real one lacks, and can choose the wrong order."], "caution": "The crystal's structure or ground state is in some doubt; see the notes after the results.", "structure": {"cell": {"a": 6.249, "b": 9.967, "c": 4.819}, "sites": [["Ti", "4c", 0, 0.1283, 0.25], ["Ti", "8g", 0.2412, 0.4098, 0.25], ["Bi", "4c", 0, 0.6695, 0.25]], "relaxed_in": "r²SCAN", "starting_structure": "a calculated one from the Open Quantum Materials Database"}, "ground_state": {"method": "r²SCAN", "program": "dft", "energy_above_hull_meV_per_atom": 26, "magnetic_order": "antiferromagnetic"}, "notes_on_the_results": {"notes": ["The anisotropy is not settled, since the spins' response to spin–orbit coupling could not be solved.", "The remaining notes are on the crystal's structure and ground state.", "The crystal lies 26 meV per atom above another structure of this formula, one from our own calculations in space group C2/m.", "In its magnetic order, a distortion strains the crystal by up to 1.1% and shifts atoms by up to 0.05 Å, which is averaged out in the structure that is given."]}, "run_times": {"this_calculation": ["r²SCAN single point with force-theorem magnetic anisotropy, stopped by an error (16 atoms, 128 k-points, spin-polarised): 3.3 min on 16 vCPUs (Intel Xeon)."]}}